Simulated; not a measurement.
{"material": "amorphous Si₇₀Ta₃₀ oxide", "family": "silicate, aluminate and oxynitride glasses", "design": {"Al": 0, "Mg": 0, "Sr": 0, "La": 0, "Y": 0, "Sc": 0, "Ta": 30, "Ti": 0, "nitrogen": 0}, "nominal_atomic_percent": {"Si": 22.22, "Ta": 9.52, "O": 68.25}, "method": "A learned potential (a NEP fitted to r²SCAN) cooled 16 melts of about 399 atoms from 3870 K at 7 K/ps in LAMMPS. Anions were kept from pairing in the melts, and any percentage of N in the name is of the anions. The densities and neighbours are the potential's, at 300 K, over the 16 that stayed amorphous. The mean coordination counts the anions around a cation, which lie within 2.1 Å of Si and 2.6 Å of Ta. The neighbours are counted in the same way. The rest are means over small cells, which the potential quenched faster. r²SCAN in the DFT code relaxed the atoms without spin, in a cell whose volume the potential had set, and HSE06 was run on the result. A gap lies between a cell's highest filled and lowest empty levels at Γ, so tail and defect states count. The formation energy is from the elements' crystals and O₂ and N₂ molecules, with no correction. The quench is many orders of magnitude faster than any real melt's, and the glass has no hydrogen or pores, so a deposited film may be denser or lighter. This composition may crystallise or unmix when it is really melted.", "check_against_measurements": {"summary": "This method's density was compared with 56 measurements on bulk silicate, aluminate and oxynitride glasses, of which 23 were new after the potential's last refit. It was 4% low on average and 11% low at worst, in the only glass with Ta, and a change between two glasses was off by 3.7% (root mean square). Only one glass had Ti, and every one with nitrogen also had Mg, Sr, Sc, Y or La. The number density is the same quantity over the known mean mass, so it has the same errors. No deposited film was compared, and nor was any gap, formation energy or coordination number.", "properties": {"density": {"bar": "met", "least_change_taken_as_resolved": "8%"}, "number density": {"bar": "met", "least_change_taken_as_resolved": "8%"}}}, "density_g_per_cm3": {"mean": 3.632, "standard_error": 0.021}, "atoms_per_nm3": {"mean": 63.624, "standard_error": 0.354}, "mean_coordination": {"mean": 4.347, "standard_error": 0.006}, "formation_energy_ev_per_atom": {"mean": -2.921, "standard_error": 0.012}, "r2scan_gap_ev": {"mean": 4.152, "standard_error": 0.109}, "hse06_gap_ev": {"mean": 5.295, "standard_error": 0.108}, "each_glass_density_g_per_cm3": [3.621, 3.674, 3.664, 3.751, 3.658, 3.593, 3.597, 3.51, 3.713, 3.605, 3.553, 3.794, 3.499, 3.657, 3.679, 3.548], "neighbours": {"Si": {"O": {"number": 4.001, "distance_angstrom": 1.624}}, "Ta": {"O": {"number": 5.155, "distance_angstrom": 1.949}}}, "small_cells": {"asked": 6, "relaxed": 6, "with_hse06": 6, "whose_relaxation_ended_early": 0, "with_crystalline_order": 0}, "run_times": ["a learned potential's quench at 7 K/ps in LAMMPS, 4 melts to a run, 4 runs (400 atoms): 3,564 to 3,685 s each on 4 vCPUs (AMD EPYC).", "a learned potential's quench of 6 small cells in LAMMPS (82 atoms): 172 s on 4 vCPUs (AMD EPYC).", "r²SCAN relaxation, 6 runs (82 atoms): 32 to 66 s each on 16 vCPUs (AMD EPYC, Intel Xeon).", "r²SCAN single point, 6 runs (82 atoms): 5 to 8 s each on 16 vCPUs (AMD EPYC).", "HSE06 single point, 6 runs (82 atoms): 13 to 18 s each on 16 vCPUs (AMD EPYC)."]}